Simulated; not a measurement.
{"formula": "Sc2O2(SeO3)", "space_group": "P2_1/c", "property": "surface energy and band edges", "of": {"face": "(1 0 0)", "termination": "O, with Se at 1.03 Å beneath it as cut"}, "method": {"name": "r²SCAN on a slab, with HSE06 for the band edges that are marked so", "program": "dft", "known_error": "In our tests on ten faces, ionisation energies were on average 0.4 eV off in HSE06 and 0.8 in r²SCAN, and up to 1.1 and 1.7 too low (MgO), and seven faces' affinities 0.3 and 0.4 eV off on average, and up to 0.9 and 1.2; the surface energy is untested."}, "notes": ["The cut isn't flat, but goes round some atoms.", "The cut breaks 6.8 Sc–O (2.08 Å) bonds per nm², for the two new faces together.", "The slab is bare and stoichiometric. A learned potential (PET-OMat) chose its cut and starting positions, from which r²SCAN relaxed it, with its middle held. A reconstruction may have been missed.", "The remaining notes are on the crystal's structure and ground state.", "The gap in r²SCAN is typically 20 to 30% too narrow, by our tests."], "caution": "Some of these results are doubtful; see the notes after them.", "values": {"surface_energy_J_per_m2": 0.58, "ionisation_energy_eV": 6.88, "electron_affinity_eV": 2.19, "ionisation_energy_hse06_eV": 7.52, "electron_affinity_hse06_eV": 1.7, "gap_at_face_eV": 4.69, "tensile_surface_stress_averaged_over_directions_N_per_m": 0.6, "outer_atoms_move_out_from_slab_middle_A": {"O": -0.7}}, "structure": {"cell": {"a": 7.9, "b": 5.277, "c": 11.22, "beta": 113.14}, "sites": [["Sc", "4e", 0.0191, 0.0453, 0.1503], ["Sc", "4e", 0.1984, 0.0199, 0.4989], ["Se", "4e", 0.4047, 0.109, 0.8346], ["O", "4e", 0.0365, 0.7498, 0.5323], ["O", "4e", 0.1118, 0.6386, 0.8209], ["O", "4e", 0.2584, 0.1394, 0.9145], ["O", "4e", 0.2672, 0.2341, 0.6867], ["O", "4e", 0.4531, 0.6473, 0.1008]], "relaxed_in": "r²SCAN", "starting_structure": "a calculated one from the Materials Cloud three-dimensional crystals database, as copied in the data set Massive Atomic Diversity", "slab": {"atoms": 96, "thickness_A": 21.8, "surface_cell": {"a": 5.28, "b": 11.22, "gamma": 90.0}}}, "ground_state": {"method": "r²SCAN", "program": "dft", "energy_above_hull_meV_per_atom": 0, "magnetic_order": "none"}, "notes_on_the_results": {"notes": ["Relaxing moves O atoms by up to 1.3 Å, so the values are of a face that has rearranged, and may no longer end as it was cut."]}, "run_times": {"this_property": ["The learned potential PET-OMat, first guess at the structure, which DFT may not use (32 atoms): 12 s on 4 vCPUs (AMD EPYC).", "The learned potential PET-OMat, screening and relaxations of candidate slabs, 3 runs (at most 128 atoms): from 4.0 min (1 face) to 19 min (15 faces) on 16 vCPUs (AMD EPYC), summing to 28 min.", "r²SCAN relaxation in a fixed cell (64 atoms, 8 k-points, cell with vacuum, 5 steps): 2.1 min on 4 vCPUs (Intel Xeon 6975P-C).", "r²SCAN relaxation in a fixed cell, 3 runs (cell with vacuum): from 62 s (96 atoms, 8 k-points, 4 steps) to 5.1 min (192 atoms, 4 k-points, 6 steps) on 16 vCPUs (Intel Xeon), summing to 7.7 min.", "r²SCAN relaxation in a fixed cell (128 atoms, 4 k-points, cell with vacuum, 5 steps): 6 s on one H100 GPU.", "r²SCAN single point, 5 runs: from 30 s (32 atoms, 32 k-points) to 5.5 min (128 atoms, 4 k-points, cell with vacuum) on 4 vCPUs, summing to 8.4 min.", "r²SCAN single point, 5 runs (cell with vacuum): from 10 s (64 atoms, 6 k-points) to 2.1 min (192 atoms, 4 k-points) on 16 vCPUs, summing to 4.9 min.", "r²SCAN single point with band energies, 2 runs (cell with vacuum): 2.6 min (192 atoms, 4 k-points, bands at 14 k-points) and 2.8 min (96 atoms, 8 k-points, bands at 18 k-points) on 16 vCPUs.", "r²SCAN single point with band energies, 2 runs (32 atoms, bands at 1 k-point): 20 s (12 k-points) and 23 s (18 k-points) on 4 vCPUs (Intel Xeon).", "HSE06 single point with band energies (32 atoms, 12 k-points, bands at 1 k-point): 22 s on 16 vCPUs (AMD EPYC).", "HSE06 single point, 2 runs (cell with vacuum): 66 s (64 atoms, 6 k-points) and 3.2 min (128 atoms, 1 k-point) on 16 vCPUs.", "Together these used 14 vCPU-hours and 6 s of an H100.", "These runs were for 3 cuts of its faces together."]}}